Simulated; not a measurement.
{"formula": "MnSn2O2Br2", "space_group": "C2/m", "property": "orbital make-up of the electronic states", "method": {"name": "r²SCAN+U+rVV10 (U = 1.7 eV on Mn), with Löwdin's projections of the states", "program": "our DFT code", "known_error": "In our tests on eleven compounds of Cr to Ni, VASP's U, which acts on other orbitals than our DFT code's, gave the d states 1 to 9 points more of the valence edge, in one made the lowest empty state another band's, and moved the d states' centre up by up to 0.4 eV and the anion's p down by up to 0.6 in the five where those were compared, while another choice of orbitals often changes a share by 10 to 60% of itself."}, "notes": ["Our DFT code projects the states on free atoms' orbitals, made orthogonal by Löwdin's method, and our own script averages over energy, so counts and shares are approximate.", "A shell's centre is the mean energy of the middle 80% of its filled states, over all its element's atoms, and its marks are the means around their 10% and 90% points. Its count includes its share of the bonds, so a formally empty shell has one too.", "What a shell has below the lowest energy that is counted, as in the 2s bands of N, O and F, is left out, so its count can be short.", "Energies are from the valence-band top, and states are counted down to −12 eV, or −17 for Sn 5s. A shell may have gaps between its marks, so its centre is a mean and needn't be a level. Weight in a distant band can pull a mark far out, and the centre too.", "The U lowers the filled states of the shell that it acts on and raises the empty ones, so these figures depend on its size.", "The shares of the highest filled and the lowest empty state are means over any states that are degenerate with them. Those within 0.3 eV can differ, since a flatter band nearby can outweigh that state.", "The rest of the states lies in shells that aren't named, such as most elements' outer s, or in no orbital, as between the atoms. Most metals' empty p shells aren't projected on, so their neighbours' counts and shares take in part of that weight.", "These states are calculated without spin–orbit coupling, which would split Br 4p and Sn 5p.", "The remaining notes are on the crystal's structure and ground state.", "In our tests on oxides, the gap in r²SCAN with a U missed measured ones by 0.5 eV on average, and was about as often too wide as too narrow.", "r²SCAN+U+rVV10 can choose the wrong magnetic order, or give one to a crystal that really has none."], "structure": {"cell": {"a": 12.128, "b": 3.682, "c": 8.159, "beta": 124.89}, "sites": [["Mn", "2a", 0, 0, 0], ["Sn", "4i", 0.1841, 0, 0.7822], ["O", "4i", 0.1932, 0, 0.0565], ["Br", "4i", 0.4194, 0, 0.71]], "relaxed_in": "r²SCAN+U+rVV10 (U = 1.7 eV on Mn)", "starting_structure": "a calculated one from the Alexandria database"}, "values": {"filled_shells": {"Mn 3d": {"electrons_per_atom": 5.2, "centre_eV": -3.23, "lower_mark_eV": -4.7, "upper_mark_eV": -0.9}, "Sn 5s": {"electrons_per_atom": 1.7, "centre_eV": -4.44, "lower_mark_eV": -7.3, "upper_mark_eV": -0.5}, "Sn 5p": {"electrons_per_atom": 1.2, "centre_eV": -3.15, "lower_mark_eV": -5.4, "upper_mark_eV": -0.6}, "O 2p": {"electrons_per_atom": 5.0, "centre_eV": -3.92, "lower_mark_eV": -6.8, "upper_mark_eV": -1.3}, "Br 4p": {"electrons_per_atom": 5.5, "centre_eV": -2.82, "lower_mark_eV": -4.6, "upper_mark_eV": -1.1}}, "shares_within_0.3_eV_of_the_valence_band_top_percent": {"O 2p": 27, "Br 4p": 21, "Mn 3d": 21, "Sn 5s": 18, "Sn 5p": 10, "the rest": 2}, "shares_within_0.3_eV_of_the_conduction_band_bottom_percent": {"Sn 5p": 76, "O 2p": 5, "Sn 5s": 3, "Br 4p": 2, "Mn 3d": 1, "the rest": 13}, "shares_of_the_highest_filled_state_percent": {"Sn 5s": 30, "O 2p": 30, "Br 4p": 17, "Sn 5p": 14, "Mn 3d": 8, "the rest": 2}, "shares_of_the_lowest_empty_state_percent": {"Sn 5p": 76, "O 2p": 5, "Sn 5s": 3, "Mn 3d": 2, "the rest": 14}}, "ground_state": {"method": "r²SCAN+U+rVV10", "program": "our DFT code", "energy_above_hull_meV_per_atom": 7, "magnetic_order": "antiferromagnetic"}, "run_times": {"this_property": ["Our DFT code, r²SCAN+U+rVV10 single point with density of states (14 atoms, 80 k-points, 810-point k-mesh for the density of states, spin-polarised): 71 s on 16 vCPUs (Intel Xeon)."]}}